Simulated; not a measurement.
{"material": "amorphous Bi₅₄La₂₆Hf₂₀ oxide", "family": "optical oxide films and glasses", "design": {"base": "Bi", "second": "Hf", "second_percent": 20, "third": "La", "third_percent": 26, "fourth": null, "fourth_percent": 0}, "nominal_atomic_percent": {"Bi": 20.77, "Hf": 7.69, "La": 10.0, "O": 61.54}, "method": "One cell of this glass, which learned potentials quenched from the melt and DFT then relaxed. One cell's values scatter about the glass's. Springs kept the hot anions from pairing. So fast a quench leaves more disorder than a real glass has, and the composition may really crystallise or unmix. VASP then calculated the cells in r²SCAN+rVV10 at one k-point, without spin. A cell counts as relaxed if no force is over 0.15 eV/Å. A learned potential proposes how the ions follow a strain or a field, and directions in which it slides are pinned. That can leave one cell's modulus a fifth too high. The moduli are Voigt's averages, an upper bound. Neighbours are counted within 1.32 times the cation's usual distance to its three nearest anions, and their means are over the cations. The mean bond length averages each kind of bond's median. The formation energy is from the elements' crystals and molecules, whose runs had their own cutoff and k-meshes, with no correction. ε∞ and the Born charges are plain r²SCAN's. ε∞ and the Born charges are from our DFT code, by perturbation theory on a 3×3×3 mesh, and the ions' part of κ from its r²SCAN+rVV10 forces at one k-point. For the charges and the ions' part, our DFT code first relaxed each cell's atoms and volume again, in r²SCAN+rVV10. ε∞, the other values and any relaxed structure shown are of the cells as VASP had relaxed them. The spectrum is VASP's r²SCAN+U, with a U of 3 eV on La's 4f shell, in Dudarev's form. It is of independent electrons on a 2×2×2 mesh, with the empty bands raised by HSE06's shift from r²SCAN+U's levels. Tauc's line is fitted where α is 30,000 to 200,000 per cm, and no gap is given where it ends well below the cells' lowest transitions. The index is at 633 nm, from our DFT code's ε∞, with that spectrum's dispersion.", "check_against_measurements": {"summary": "Against measurements on dense films and bulk glasses of oxides and oxynitrides, this method's mean error, and its root-mean-square error in a change, were: density 1% low and 5% (45 cases); Young's modulus 18% low and 21% (29 cases); index 1% high and 3% (34 cases); dielectric constant κ 3% low and 37% (76 cases); Tauc gap 13% low and 23% (31 cases, and 1 with no value). Over amorphous materials of all sorts, they were 1% high and 2% for 50 bond lengths, and 1% high and 13% for 53 coordination numbers. No formation energy or thermal conductivity was compared. Those cases had ε∞, the Born charges and the forces from VASP, so the index and κ with our DFT code's haven't been compared with measurements. Those cases had no U on La, so the Tauc gap and the index with it haven't been compared with measurements.", "properties": {"density": {"bar": "met", "least_change_taken_as_resolved": "12%"}, "Young's modulus": {"bar": "missed, with an error in a change of 21% (23% among films), against a bar of 11% and 64% for predicting no change", "least_change_taken_as_resolved": "26%"}, "refractive index": {"bar": "missed, with an error in a change of 4.1% among films, against a bar of 3.5% and 19% for predicting no change", "least_change_taken_as_resolved": "7%"}, "dielectric constant κ": {"bar": "missed, with an error in a change of 37% (45% among films), against a bar of 15% and 90% for predicting no change", "least_change_taken_as_resolved": "57%"}, "Tauc gap": {"bar": "missed, with an error in a change of 23%, against a bar of 9% and 39% for predicting no change", "least_change_taken_as_resolved": "26%"}, "mean bond length": {"bar": "missed, with an error in a change of 2.7% among films, against a bar of 2% and 22% for predicting no change", "least_change_taken_as_resolved": "4%"}, "mean coordination number": {"bar": "missed, with an error in a change of 13% (15% among films), against a bar of 10% and 69% for predicting no change", "least_change_taken_as_resolved": "17%"}}}, "atoms_in_the_cell": {"Bi": 20, "Hf": 7, "La": 10, "O": 59}, "density_g_per_cm3": 7.638, "youngs_modulus_gpa": 53.582, "mean_coordination": 5.486, "mean_bond_length_angstrom": 2.277, "formation_energy_ev_per_atom": -2.456, "static_dielectric_constant": 20.641, "refractive_index": 2.202, "tauc_gap_ev": 3.153, "bulk_modulus_gpa": 44.282, "shear_modulus_gpa": 20.635, "electronic_dielectric_constant": 4.57, "hse06_gap_between_levels_at_gamma_ev": 3.12, "failures": [], "structure_from_the_learned_potential": {"cubic_cell_side_angstrom": 12.023, "positions_angstrom": {"Bi": [[3.949, 4.105, 1.799], [3.079, 3.934, 5.962], [7.464, 1.731, 7.946], [9.921, 7.796, 1.03], [11.03, 11.248, 5.107], [11.937, 5.027, 0.607], [3.764, 8.068, 8.259], [6.667, 1.855, 11.461], [5.631, 1.816, 4.539], [3.651, 0.361, 1.434], [7.917, 0.089, 2.527], [8.514, 6.931, 4.436], [9.626, 3.36, 10.719], [6.327, 9.645, 11.939], [5.116, 9.697, 3.516], [6.785, 6.084, 0.279], [9.988, 11.551, 11.311], [0.969, 1.437, 10.662], [4.546, 11.183, 6.652], [1.882, 9.326, 4.951]], "Hf": [[4.057, 1.806, 9.141], [1.916, 0.768, 4.316], [4.963, 6.193, 4.266], [0.409, 8.023, 10.141], [8.74, 4.567, 6.904], [1.924, 6.742, 2.805], [3.472, 10.792, 10.404]], "La": [[3.463, 7.243, 11.727], [11.318, 1.585, 2.03], [8.363, 3.874, 2.561], [0.901, 10.863, 8.157], [0.954, 10.13, 0.961], [1.998, 4.597, 9.365], [0.038, 6.824, 6.717], [5.723, 5.07, 8.41], [8.865, 6.879, 9.523], [11.667, 2.669, 6.835]], "O": [[9.323, 2.513, 7.164], [3.394, 10.866, 2.886], [6.689, 6.241, 10.21], [2.34, 0.482, 9.257], [1.484, 4.935, 6.971], [7.906, 0.227, 0.424], [5.572, 7.824, 0.655], [2.112, 8.234, 1.5], [4.344, 10.426, 0.225], [8.917, 4.579, 9.05], [4.731, 5.753, 6.162], [9.215, 1.73, 2.979], [6.492, 10.165, 2.007], [11.011, 7.639, 8.764], [2.629, 11.519, 5.799], [1.181, 6.394, 10.822], [5.912, 2.712, 9.458], [11.841, 11.629, 10.105], [3.807, 7.7, 3.565], [6.9, 3.528, 7.035], [4.458, 8.919, 10.116], [4.9, 0.208, 10.127], [8.317, 4.893, 4.845], [1.614, 7.969, 8.293], [3.71, 3.568, 8.033], [8.313, 8.093, 11.709], [6.528, 7.469, 4.291], [1.692, 0.983, 2.262], [11.833, 1.042, 4.323], [1.803, 9.429, 10.642], [3.121, 5.194, 3.69], [7.891, 6.324, 7.413], [6.452, 1.663, 2.562], [3.732, 6.248, 9.407], [5.781, 11.749, 4.71], [2.279, 11.796, 11.891], [12.021, 6.424, 2.092], [7.931, 3.496, 0.091], [0.99, 7.382, 4.53], [2.989, 2.816, 10.532], [0.298, 2.824, 9.062], [8.647, 6.341, 2.441], [10.878, 11.302, 1.212], [3.7, 1.716, 3.849], [4.83, 5.168, 0.181], [10.685, 4.966, 6.582], [10.262, 6.128, 11.755], [4.683, 1.107, 7.226], [3.252, 10.33, 8.296], [2.415, 5.48, 1.218], [8.329, 1.731, 10.01], [11.374, 8.833, 11.656], [0.765, 10.709, 3.822], [5.704, 4.782, 2.973], [0.163, 9.536, 6.208], [1.649, 2.278, 5.623], [11.553, 0.176, 6.884], [10.588, 3.825, 1.778], [10.576, 1.513, 11.687]]}}, "structure_relaxed_by_dft": {"cubic_cell_side_angstrom": 11.906, "positions_angstrom": {"Bi": [[3.899, 4.008, 1.782], [3.101, 3.836, 5.877], [7.361, 1.679, 7.883], [9.877, 7.73, 1.121], [10.888, 11.072, 5.016], [11.824, 4.97, 0.494], [3.78, 7.979, 8.162], [6.584, 1.768, 11.413], [5.655, 1.79, 4.449], [3.666, 0.438, 1.377], [7.911, 0.014, 2.542], [8.4, 6.932, 4.515], [9.485, 3.307, 10.597], [6.333, 9.558, 11.748], [5.068, 9.59, 3.334], [6.745, 6.093, 0.34], [9.874, 11.387, 11.192], [0.95, 1.429, 10.587], [4.56, 11.052, 6.578], [1.898, 9.182, 4.886]], "Hf": [[4.026, 1.79, 9.053], [1.938, 0.7, 4.207], [4.886, 6.122, 4.258], [0.406, 7.994, 10.031], [8.618, 4.52, 6.856], [1.857, 6.627, 2.766], [3.474, 10.686, 10.309]], "La": [[3.448, 7.179, 11.611], [11.172, 1.585, 2.023], [8.279, 3.87, 2.575], [0.91, 10.77, 8.025], [0.97, 10.076, 0.996], [1.95, 4.544, 9.25], [0.024, 6.746, 6.625], [5.693, 4.992, 8.425], [8.757, 6.891, 9.459], [11.554, 2.612, 6.705]], "O": [[9.232, 2.506, 7.174], [3.302, 10.868, 2.874], [6.565, 6.363, 10.146], [2.362, 0.475, 9.16], [1.478, 4.848, 6.852], [7.89, 0.181, 0.422], [5.508, 7.82, 0.777], [2.084, 8.143, 1.5], [4.338, 10.377, 0.277], [8.58, 4.561, 8.995], [4.639, 5.738, 6.159], [9.124, 1.758, 3.09], [6.556, 10.113, 1.935], [10.883, 7.63, 8.653], [2.613, 11.347, 5.736], [1.118, 6.333, 10.704], [5.888, 2.692, 9.388], [11.768, 11.47, 10.004], [3.665, 7.583, 3.582], [6.783, 3.481, 6.905], [4.514, 8.843, 10.036], [4.939, 0.197, 10.022], [8.173, 4.87, 4.821], [1.612, 7.932, 8.183], [3.68, 3.522, 7.978], [8.209, 8.062, 11.686], [6.4, 7.467, 4.252], [1.656, 1.061, 2.18], [11.756, 0.991, 4.283], [1.872, 9.291, 10.578], [3.053, 5.073, 3.661], [7.881, 6.375, 7.27], [6.401, 1.576, 2.438], [3.692, 6.178, 9.336], [5.793, 11.56, 4.602], [2.269, 11.701, 11.75], [11.824, 6.387, 1.999], [7.835, 3.462, 0.106], [0.894, 7.276, 4.452], [2.983, 2.801, 10.466], [0.285, 2.784, 8.944], [8.59, 6.347, 2.477], [10.705, 11.185, 1.261], [3.706, 1.71, 3.755], [4.783, 5.152, 0.211], [10.562, 4.902, 6.494], [10.107, 6.095, 11.611], [4.685, 1.117, 7.125], [3.272, 10.219, 8.214], [2.305, 5.356, 1.186], [8.245, 1.611, 9.938], [11.249, 8.814, 11.522], [0.774, 10.553, 3.72], [5.653, 4.685, 3.002], [0.114, 9.416, 6.104], [1.7, 2.174, 5.581], [11.341, 0.137, 6.821], [10.462, 3.779, 1.707], [10.488, 1.484, 11.555]]}}, "run_times": ["r²SCAN response to a field in our DFT code, 8 runs (96 to 104 atoms): 43 to 55 s each on one H100.", "r²SCAN+rVV10 relaxation in our DFT code, 4 runs (96 to 104 atoms): 111 to 319 s each on 8 vCPUs (AMD EPYC, Intel Xeon).", "r²SCAN+rVV10 force constants in our DFT code, along moves proposed by the learned potential PET-MAD-S 1.6, 4 runs (96 to 104 atoms): 187 to 635 s each on 8 vCPUs (AMD EPYC, Intel Xeon)."]}